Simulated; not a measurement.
{"material": "anatase TiO₂, as a (001) film strained 50% of the way to the lattice of SrVO₃", "wanted": "its permittivity, soft modes and gap, as a capacitor's dielectric", "series": ["anatase TiO₂, as a (001) film strained 50% of the way to the lattice of an electrode: the electrode changes", "anatase TiO₂, as a (001) film strained towards the lattice of SrVO₃: the share of the misfit changes"], "method": "Plane-wave PAW DFT in VASP 6.6.1 (a patched build, r10), at 0 K and without spin, in a neutral periodic cell, Ti₈O₁₆. It has a cutoff of 600 eV, mostly the GW potentials, a correction for Pulay stress, and 8 k-points, moved a quarter of a step off Γ. The learned potential PET-MAD searched for distortions from 33 shaken starts, and PBEsol relaxed its lowest minimum. Each functional relaxed the atoms and the lattice itself, and went on downhill wherever a vibration at Γ was unstable, alone or with a strain, whose stiffness was taken from the learned potential. So only distortions with this cell's period were tried. The film is a bulk cell with no surfaces, which can stretch and shear out of its plane. Its strain is counted from the stress-free cell's lattice in the same functional, made tetragonal at its own volume, and is positive in tension. The electrode gives only its lattice, which is relaxed in that functional without spin. The misfit is between the two crystals' lattices, each averaged to its ideal phase's symmetry. Force constants are by central differences: along all 69 directions in PBEsol, and along the soft and polar ones (15 in r²SCAN+rVV10 and 15 in the LDA) in the others, with PBEsol's between the rest. Optical permittivities and Born charges are by perturbation theory, which VASP doesn't have for meta-GGAs. So each permittivity that is labelled r²SCAN+rVV10 has that functional's structure and forces, but PBEsol's optical part and Born charges on that structure. For fields of 1 MV/cm, the atoms are relaxed at fixed strain under the field's forces on their zero-field Born charges, with the symmetry that the field leaves. Gaps are on a finer mesh through Γ. A hybrid's is for the r²SCAN+rVV10 structure, as PBEsol's gap there plus the hybrid's change from it on a coarse mesh. The dielectric-dependent hybrid is PBE0 with its share of exact exchange set to 1 over PBEsol's mean optical permittivity there.", "definitions": "Permittivities are relative and at fixed strain, for one domain with classical ions at 0 K, and have no part from moving walls, hopping defects or carriers. a, b and c are the conventional axes of the ideal anatase structure, as this cell deforms them. Where it shears them, values along a, b and c are along the three perpendicular directions that lie nearest to them. A mean is a third of the trace. A numerical range is for every force constant being 0.1 eV/Å² stiffer or softer, and a permittivity is given as over a value where a direction that carries a dipole is too flat to resolve. The permittivity between two fields is the change in electric displacement over the change in field, each applied to the relaxed cell. An axis's soft mode is the lowest transverse vibration that gives at least a tenth of the ions' permittivity along it, or else the one that gives most. Where several give about a tenth, a slight change in the forces can change which that is. Even with no strain, a film's plane can split equal vibrations, and so their share. A negative frequency is an imaginary one. A polar distortion is one that allows a polarisation which the ions on their ideal sites wouldn't, and may be only a dopant's off-centring. Shifts are from the nearest ideal sites, less the anions' mean shift. Their polarisation has no part from the electrons, and includes that of the atoms that move around a dopant or vacancy, which isn't ferroelectricity. Space groups hold within 0.012 Å, and coordinations are Hoppe's effective ones. A cell's framework is the bonds of the cations on Ti's sites, up to 1.3 times each one's mean length. The cell counts as its phase while it keeps most of the ideal framework's bonds, gains few others, and keeps roughly its shape, so it may be tilted, distorted, or rebuilt around a dopant.", "known_errors": ["Against measurements, where the first method is judged by marks that were set beforehand. In these checks alone, a cell with any polar distortion counts as having a 1/ε of 0, since none of the measured crystals is ferroelectric.", "1/ε of rutile, anatase, SnO₂ and GeO₂ at room temperature, in r²SCAN+rVV10, PBEsol and the LDA: 7 values are off by a mean 27%, 31% and 21%, or with signs −23%, −31% and −19% (mark 20%). That misses.", "1/ε of rutile, titanates and BaZrO₃ under 50 K, in r²SCAN+rVV10, PBEsol and the LDA: 6 values are off by a mean 32%, 49% and 31%, or with signs −27%, −49% and −2.7% (mark 20%). That misses.", "1/ε between undoped oxides or their axes, in r²SCAN+rVV10, PBEsol and the LDA: 20 changes are off by 23%, 24% and 26% of their mean size (mark 50%); the sign is right in 20, 20 and 20 of 20 (mark 80%). That passes. Scored again afterwards, with each polar cell's own permittivity: 20 changes are off by 24%, 26% and 26% of their mean size; the sign is right in 20, 19 and 20 of 20.", "Anatase's soft mode under strain, with no measurement on strained rutile, in r²SCAN+rVV10, PBEsol and the LDA: 3 changes are off by 113%, 121% and 62% of their mean size (mark 50%); the sign is right in 3, 3 and 3 of 3 (mark 100%). That misses.", "SrTiO₃'s permittivity between ±1 MV/cm at room temperature, from a fit that is probably extrapolated, and which of two directions in rutile a field lowers more, in r²SCAN+rVV10, PBEsol and the LDA: 1 value is off by 39%, 54% and 17%, or with signs 39%, 54% and 17% (mark 30%); the sign is right in 1, 1 and 1 of 1 (mark 100%). That misses.", "Undoped oxides' soft modes at room temperature, in r²SCAN+rVV10, PBEsol and the LDA: 11 values are off by a mean 17%, 27% and 15%, or with signs −14%, −27% and −9% (mark 15%). That misses.", "Lattice constants from rutile to RuO₂, IrO₂ and SnO₂, in r²SCAN+rVV10, PBEsol and the LDA: 6 changes are off by 10%, 17% and 16% of their mean size (mark 20%); the sign is right in 6, 6 and 6 of 6 (mark 100%). That passes.", "Undoped oxides' lattice constants at room temperature, in r²SCAN+rVV10, PBEsol and the LDA: 12 values are off by a mean 0.2%, 0.3% and 1.2%, or with signs −0.2%, −0.3% and −1.2% (mark 0.5%). That passes.", "Undoped oxides' optical permittivity, which for the first method is PBEsol's on its structure, in r²SCAN+rVV10, PBEsol and the LDA: 7 values are off by a mean 15%, 16% and 15%, or with signs 15%, 16% and 15% (mark 10%). That misses.", "Undoped oxides' gaps, mostly optical ones, in HSE06, the dielectric-dependent hybrid, r²SCAN+rVV10, PBEsol and the LDA: 18 values are off by a mean 8%, 6%, 29%, 42% and 40%, or with signs −2.6%, 3.0%, −29%, −42% and −40% (mark 10%); 11 changes are off by 38%, 20%, 38%, 48% and 43% of their mean size (mark 50%); the sign is right in 10, 11, 10, 9 and 10 of 11 (mark 80%). That passes.", "A ferroelectric cell's permittivity is that of one frozen domain. So a dopant or strain that makes it more polar can lower it here, and yet raise it at room temperature, by bringing the Curie point nearer. No such permittivity has a check against measurements.", "A finer k-mesh moved a soft mode's force constant by up to 0.1 eV/Å² in rutile, anatase and SrTiO₃, which is about 3% of a permittivity of 100, and 30% of one of 1,000. Equivalent axes can differ by as much. Four cases were repeated whole on finer meshes, which moved their gaps by under 1%.", "In the first 63 repeats in Quantum ESPRESSO, with other potentials, PBEsol's 1/ε differed by a median 3%. Soft crystals differed more: KTaO₃'s permittivity was about 330 here and 2,500 there, and BaO's 109 and 75.", "The learned potential slightly favours polar forms. Of the first 135 cells that were searched again from another seed, two ended lower, by 1 and 4 meV per formula unit. "], "static_permittivity_normal_to_the_film": {"r²SCAN+rVV10": 27.5, "PBEsol": 29.4, "LDA": 27.3}, "static_permittivity_along_a_b_c": {"r²SCAN+rVV10": [66.5, 66.5, 27.5], "PBEsol": [73.1, 73.1, 29.4], "LDA": [58.6, 58.6, 27.3]}, "mean_static_permittivity": {"r²SCAN+rVV10": 53.5, "PBEsol": 58.5, "LDA": 48.2}, "optical_permittivity_along_a_b_c": {"PBEsol on the r²SCAN+rVV10 structure": [6.89, 6.89, 6.33], "PBEsol": [6.87, 6.87, 6.32], "LDA": [6.91, 6.91, 6.32]}, "normal to the film": {"static_permittivity's_numerical_range": {"r²SCAN+rVV10": [27.4, 27.7], "PBEsol": [29.2, 29.6], "LDA": [27.2, 27.5]}, "permittivity_between_fields_of_±1_MV_per_cm": {"r²SCAN+rVV10": 27.6, "PBEsol": 29.4, "LDA": 27.3}, "polarisation_gained_in_each_field_uC_per_cm2": {"r²SCAN+rVV10": [2.35, 2.35], "PBEsol": [2.52, 2.52], "LDA": [2.33, 2.33]}, "energy_stored_in_each_field_J_per_cm3": {"r²SCAN+rVV10": [1.18, 1.18], "PBEsol": [1.26, 1.26], "LDA": [1.16, 1.16]}}, "soft_mode_along_a_b_c_per_cm": {"r²SCAN+rVV10": [226, 226, 344], "PBEsol": [213, 213, 330], "LDA": [233, 233, 350]}, "its_share_of_the_ions'_permittivity": {"r²SCAN+rVV10": [0.87, 0.87, 1.0], "PBEsol": [0.87, 0.87, 1.0], "LDA": [0.8, 0.8, 1.0]}, "the_cell's_lowest_and_highest_optical_vibration_per_cm": {"PBEsol": [67, 797]}, "gap_eV": {"r²SCAN+rVV10": 2.49, "PBEsol": 2.09, "LDA": 2.06, "HSE06": 3.63, "dielectric-dependent hybrid": 3.43}, "dielectric-dependent_hybrid's_share_of_exact_exchange": 0.149, "space_group": {"r²SCAN+rVV10": "I4_1/amd", "PBEsol": "I4_1/amd", "LDA": "I4_1/amd"}, "a_b_c_A": {"r²SCAN+rVV10": [3.797, 3.797, 9.449], "PBEsol": [3.79, 3.79, 9.475], "LDA": [3.759, 3.759, 9.395]}, "angles_deg": {"r²SCAN+rVV10": [90.0, 90.0, 90.0], "PBEsol": [90.0, 90.0, 90.0], "LDA": [90.0, 90.0, 90.0]}, "volume_per_formula_unit_A3": {"r²SCAN+rVV10": 34.05, "PBEsol": 34.03, "LDA": 33.19}, "mean_polar_shift_of_Ti_along_a_b_c_A": {"r²SCAN+rVV10": [0.0, 0.0, 0.0], "PBEsol": [0.0, 0.0, 0.0], "LDA": [0.0, 0.0, 0.0]}, "as_a_film": {"normal_along_a_b_c": [0.0, 0.0, 1.0], "electrode's_a_A": {"r²SCAN+rVV10": [3.818], "PBEsol": [3.811], "LDA": [3.776]}, "strain_of_a_that_sets_the_plane_percent": {"r²SCAN+rVV10": [0.58], "PBEsol": [0.54], "LDA": [0.45]}, "mean_stress_in_the_plane_GPa": {"r²SCAN+rVV10": 1.8, "PBEsol": 1.5, "LDA": 1.4}, "energy_over_the_stress-free_cell_meV_per_formula_unit": {"r²SCAN+rVV10": 2.2, "PBEsol": 1.7, "LDA": 1.3}}, "what_explains_them_in_r²SCAN+rVV10": {"by_element": {"Ti": {"mean_bond_A": 1.949, "shortest_bond_A": 1.937, "coordination": 6.0, "largest_shift_A": 0.0, "mean_PBEsol_born_charge_along_a_b_c_e": [6.55, 6.55, 5.78]}, "O": {"largest_shift_A": 0.01, "mean_PBEsol_born_charge_along_a_b_c_e": [-3.27, -3.27, -2.89]}}, "framework's_bonds": {"ideal": 48, "lost": 0, "new": 0}, "valence_edge": {"over_the_mean_potential_at_the_oxygen_cores_eV": 122.3, "elements'_shares": {"O": 0.97}}, "conduction_edge": {"over_the_mean_potential_at_the_oxygen_cores_eV": 124.78, "elements'_shares": {"Ti": 0.98}}}, "changes": {"from": "anatase TiO₂, as a (001) film at 0% biaxial strain", "1000 over the static permittivity normal to the film": {"r²SCAN+rVV10": 0.3, "PBEsol": 0.2, "LDA": 0.1, "methods_agree_on_the_sign": "too close to tell"}, "1000 over the mean static permittivity": {"r²SCAN+rVV10": -2.2, "PBEsol": -2.1, "LDA": -1.6, "methods_agree_on_the_sign": "yes"}, "the permittivity between fields of ±1 MV/cm normal to the film": {"r²SCAN+rVV10": -0.2, "PBEsol": -0.2, "LDA": -0.1, "methods_agree_on_the_sign": "too close to tell"}, "the gap, in eV": {"r²SCAN+rVV10": -0.06, "PBEsol": -0.05, "LDA": -0.05, "HSE06": -0.06, "dielectric-dependent hybrid": -0.07, "methods_agree_on_the_sign": "yes"}}, "r²SCAN+rVV10_structure": {"cell_A": [[3.797, 3.797, 0.0], [3.797, -3.797, 0.0], [0.0, 0.0, -9.449]], "fractional_positions": {"Ti": "0.0000 0.5000 0.5000; 0.5000 0.0000 0.5000; 0.2500 0.2500 0.2500; 0.0000 0.0000 0.0000; 0.2500 0.7500 0.7500; 0.7500 0.2500 0.7500; 0.7500 0.7500 0.2500; 0.5000 0.5000 0.0000", "O": "0.0000 0.5000 0.2909; 0.0000 0.5000 0.7091; 0.0000 0.0000 0.7909; 0.5000 0.0000 0.2909; 0.2500 0.2500 0.0409; 0.2500 0.2500 0.4591; 0.5000 0.0000 0.7091; 0.0000 0.0000 0.2091; 0.2500 0.7500 0.5409; 0.2500 0.7500 0.9591; 0.5000 0.5000 0.7909; 0.7500 0.2500 0.5409; 0.7500 0.7500 0.0409; 0.7500 0.7500 0.4591; 0.7500 0.2500 0.9591; 0.5000 0.5000 0.2091"}}, "run_times": ["a search with the learned potential PET-MAD, 3 runs (20 to 24 atoms): 60 to 65 s each on 16 vCPUs (AMD EPYC).", "PBEsol relaxation in VASP, 5 runs (20 to 24 atoms): 123 to 688 s each on 16 vCPUs (AMD EPYC, Intel Xeon).", "PBEsol forces on displaced atoms in VASP, 2 runs (24 atoms): 466 to 558 s each on 16 vCPUs (AMD EPYC).", "r²SCAN+rVV10 relaxation in VASP, 3 runs (20 to 24 atoms): 640 to 1,562 s each on 16 vCPUs (AMD EPYC, Intel Xeon).", "PBEsol permittivity and Born charges by perturbation theory in VASP, 3 runs (24 atoms): 459 to 895 s each on 16 vCPUs (AMD EPYC).", "r²SCAN+rVV10 forces on displaced atoms in VASP, 2 runs (24 atoms): 888 to 898 s each on 16 vCPUs (AMD EPYC).", "r²SCAN+rVV10 relaxation under constant forces in VASP (24 atoms): 379 s on 16 vCPUs (AMD EPYC).", "r²SCAN+rVV10 levels on a fine mesh in VASP (24 atoms): 353 s on 16 vCPUs (Intel Xeon).", "PBEsol relaxation under constant forces in VASP (24 atoms): 100 s on 16 vCPUs (AMD EPYC).", "PBEsol levels on a fine mesh in VASP, 3 runs (24 atoms): 184 to 258 s each on 16 vCPUs (AMD EPYC, Intel Xeon).", "LDA relaxation in VASP, 3 runs (20 to 24 atoms): 172 to 1,064 s each on 16 vCPUs (AMD EPYC, Intel Xeon).", "LDA forces on displaced atoms in VASP, 2 runs (24 atoms): 231 to 302 s each on 16 vCPUs (AMD EPYC).", "LDA permittivity and Born charges by perturbation theory in VASP (24 atoms): 647 s on 16 vCPUs (AMD EPYC).", "LDA relaxation under constant forces in VASP (24 atoms): 109 s on 16 vCPUs (AMD EPYC).", "LDA levels on a fine mesh in VASP (24 atoms): 220 s on 16 vCPUs (AMD EPYC).", "HSE06 single point in VASP, 2 runs (24 atoms): 485 to 636 s each on 32 vCPUs (AMD EPYC).", "dielectric-dependent hybrid single point in VASP (24 atoms): 531 s on 32 vCPUs (AMD EPYC)."]}